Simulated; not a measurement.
{"formula": "BaZnTe2O7", "space_group": "Ama2", "property": "point defect", "of": {"defect": "S on O's site", "site": ["O", "8c", 0.006, 0.1443, 0.6894]}, "method": {"name": "DD-RSH-CAM supercell at one k-point, with the atoms held where r²SCAN left them after a search in PBEsol, and corrected for its size", "program": "VASP 6.6.1, with our DFT code for the band gap and the permittivities, and pydefect 0.10.1 for the correction"}, "notes": ["An electron that might trap itself beside it wasn't sought. Only the nearest neighbours are listed, so longer bonds may be left out.", "In our tests on nine oxides of Zn, Cd or main-group metals, DD-RSH-CAM's gap was always wider than the measured one, by 0.7 eV on average. So this gap may be too wide, and levels may lie nearer one edge or both than is given.", "The remaining notes are on the crystal's structure and ground state.", "The gap of an oxide of Zn, Cd, In or tetravalent Sn in r²SCAN is often half the real one."], "caution": "Some of these results are doubtful; see the notes after them.", "values": {"host_band_gap_eV": 5.19, "stable_charges": null, "transition_levels": [{"charges": "+2/0", "above_valence_band_eV": 2.25, "below_conduction_band_eV": 2.94}, {"charges": "0/-2", "above_valence_band_eV": null, "below_conduction_band_eV": null}]}, "structure": {"cell": {"a": 5.56, "b": 15.405, "c": 7.323}, "sites": [["Ba", "4b", 0.25, 0.2105, 0], ["Zn", "4b", 0.25, 0.1152, 0.4838], ["Te", "4b", 0.25, 0.4223, 0.7385], ["Te", "4b", 0.25, 0.4266, 0.2547], ["O", "4a", 0, 0, 0.1287], ["O", "4b", 0.25, 0.3654, 0.4985], ["O", "4b", 0.25, 0.4841, 0.9669], ["O", "8c", 0.006, 0.1443, 0.6894], ["O", "8c", 0.0061, 0.3442, 0.8092]], "relaxed_in": "r²SCAN", "starting_structure": "a measured one from the Crystallography Open Database"}, "ground_state": {"method": "r²SCAN", "program": "our DFT code", "energy_above_hull_meV_per_atom": 0, "magnetic_order": "none"}, "notes_on_the_results": {"notes": ["Charges from +2 to −2 were calculated, in a supercell of 88 atoms whose images lie 10.2 Å apart. There, at one mean-value k-point, away from Γ, VASP relaxed 19 defect structures with PBEsol, and then, with r²SCAN, the best at each charge that the defect held. A relaxation stops, often at its first step in the second functional, once it is predicted to gain under 4 meV more in the first or 8 meV in the second, and that gain is counted. One that runs out of steps may have up to 50 meV left. The size correction (after Kumagai and Oba) uses a static permittivity of 9.3 to 19.0 by axis. Of three sites it is on the one that is lowest at a charge of 0, by 0.15 and 0.41 eV in PBEsol. Its other charges were started only there, and on another site its levels may differ. Of the five sites that O has, only three were calculated.", "VASP then ran DD-RSH-CAM on five of the defect's structures and on the perfect cell, with the atoms held. Those are the states that were stable in r²SCAN or might become so, and the hybrid hasn't tested any other charge. The valence-band top is the perfect cell's highest level, moved by r²SCAN's step from its k-point to the true top, and the gap of 5.2 eV is DD-RSH-CAM's by our DFT code. These values leave out spin–orbit coupling, which hardly changes the ground state's gap. DD-RSH-CAM's share of exact exchange falls from 100% at short range to 25% at long range, which is the inverse of the crystal's electronic permittivity, and is half way between at 0.3 Å.", "The study in r²SCAN has these doubts. At a charge of −2, but for the move of the conduction-band bottom to HSE06's, electrons are bound hardly more deeply than in the perfect crystal, if at all, and may lie on the host. So that charge isn't counted. Whether a charge more negative than 0 is stable isn't known, since that turns on an energy that this method can't give. The hybrid ran only on its structures, so a level beside a charge of −2 isn't settled here either.", "As the Fermi level rises through the gap, the defect's charge seems to go from +2 to 0, then −2. (+2/0) lies 2.25 eV above the valence-band top and 2.94 eV below the conduction-band bottom. It takes more than one electron at once (negative U), and there the charge +1 lies 0.60 eV higher. (0/−2) isn't settled, and came out 3.96 eV above the valence-band top and 1.23 eV below the conduction-band bottom. It takes more than one electron at once (negative U), and there the charge −1 lies 0.58 eV higher.", "Counting from the valence-band top, the study from r²SCAN's energies, in HSE06's gap of 3.6 eV, has (+2/0) at 1.41 eV; (0/−2) at 2.94 eV. That puts (+2/0) 2.16 eV and (0/−2) 0.64 eV below HSE06's conduction-band bottom. Not all of that study's levels are settled.", "At a charge of 0, it has 1 Zn at 2.26 Å, 1 Te at 2.27 Å and 1 O at 2.65 Å, where O had 1 Te at 1.86 Å, 1 Zn at 2.08 Å and 1 O at 2.71 Å, and lies 0.3 Å off the site. At a charge of −2, it has 1 Zn at 2.26 Å, 1 Te at 2.26 Å and 1 O at 2.61 Å, where O had 1 Te at 1.86 Å, 1 Zn at 2.08 Å and 1 O at 2.71 Å, and lies 0.3 Å off the site. At a charge of +2, it has 1 O at 1.67 Å, where O had 1 Te at 1.86 Å and 1 Zn at 2.08 Å (of which 1 Zn is now 2.57 Å away and 1 Te is now 2.43 Å away), and lies 0.7 Å off the site, and 2 O atoms have moved 0.6 to 0.7 Å off their sites.", "At a charge of +2, DD-RSH-CAM leaves a force of 1.3 eV/Å, net of any in the perfect cell, on an atom, so that state might gain up to some tenths of an eV by relaxing."], "on_the_method": {"known_error": "This sort of defect wasn't checked systematically, but donors' levels deeper than 0.1 eV were 0.4 eV from measured ones on average, and anion vacancies' 0.2 eV."}}, "run_times": {"this_property": ["Our DFT code, r²SCAN DFPT permittivity and Born charges with their ground state (22 atoms, 48 k-points, further k-points of its own for the field's response): 41 s on 16 vCPUs (AMD EPYC).", "Our DFT code, RPA@r²SCAN dielectric matrix at one q-point with its ground state (22 atoms, 4 k-points, 1,308 empty bands, 150 eV screening cutoff): 50 s on 16 vCPUs (AMD EPYC).", "Our DFT code, DD-RSH-CAM single point (22 atoms, 36 k-points): 2.1 min on 16 vCPUs (AMD EPYC).", "Our DFT code, DD-RSH-CAM's screened stand-in single point with band energies (22 atoms, 36 k-points, bands at 2 k-points): 2.7 min on 16 vCPUs (AMD EPYC).", "Our DFT code, r²SCAN single point (22 atoms, 36 k-points): 19 s on 4 vCPUs (AMD EPYC).", "Our DFT code, HSE06 single point with band energies (22 atoms, 36 k-points, bands at 2 k-points): 2.7 min on 16 vCPUs (AMD EPYC).", "Our DFT code, r²SCAN single point with band energies (22 atoms, 64 k-points, bands at 4 k-points): 25 s on 4 vCPUs (AMD EPYC).", "Our DFT code, r²SCAN DFPT Γ-point phonons, permittivity and Born charges with their ground state (22 atoms, 48 k-points, further k-points of its own for the field's response): 2.1 min on 16 vCPUs (AMD EPYC).", "pydefect, finite-size charge corrections, 22 runs: 2 to 4 s each on 4 vCPUs, summing to 57 s.", "Its runs, timed or not, include those on the perfect crystal, and the semilocal search for the defect's structures."]}}